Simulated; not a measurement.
{"formula": "BaNb4O5F", "space_group": "P4/mmm", "property": "optical response and colour of a metal", "method": {"name": "r²SCAN", "program": "dft", "known_error": "In our tests on 21 metals, its reflectance near 633 nm missed the measured one by 4 percentage points in the median, but by 19 to 28 in copper, TiN and AuAl₂, and in an earlier test by 38 in VN."}, "notes": ["The spectrum is that of independent particles, without local fields or spin–orbit coupling. The free electrons' damping isn't calculated, but taken as 0.1 eV. The transitions between bands are smeared by 0.1 eV, and their lifetimes, which would smooth peaks and dips, are left out.", "A reflectance is a flat surface's at normal incidence, and the colour is that of its mirror reflection in daylight. They and ε are means over polarisations. The film is free-standing and has that mean ε, and the sunlight is AM1.5G. The sphere is far smaller than the wavelength, and a value for a range is a mean over photon energy. The dip is the lowest clear local minimum from 390 to 750 nm, and its place is only rough.", "Correlation, which makes the electrons of a narrow d band heavier, is left out, so the real plasma energies are probably lower.", "The lowest plasmon is taken as the first energy at which ε₁ rises through zero with an ε₂ under 2, or under 5 if that zero is sharp. The strongest peak of energy loss can lie far higher."], "values": {"unscreened_plasma_energy_of_free_electrons_eV": 3.02, "least_unscreened_plasma_energy_over_polarisations_eV": 0.41, "polarisation_of_plasmon_and_onset": "across c", "lowest_plasmon_eV": 2.5, "interband_onset_eV": 0.65, "width_of_clear_window_above_plasmon_eV": 0.0, "reflectance_percent": {"450 nm": 33, "550 nm": 47, "633 nm": 33, "650 nm": 31}, "permittivity_at_633_nm": {"ε1": 7.7, "ε2": 7.3}, "dip_in_reflectance": {"wavelength_nm": 480, "reflectance_percent": 28}, "interband_ε2": {"0.5 eV": 0.79, "0.75 eV": 6.5, "1 eV": 16, "1.25 eV": 20, "1.5 eV": 11, "2 eV": 8.6, "3 eV": 7.4, "5 eV": 4.8}, "colour_CIELAB": {"L*": 71, "a*": -11, "b*": 13, "C*": 17}, "sunlight_absorbed_by_an_opaque_piece_percent": 58, "daylight_through_a_10_nm_film_percent": 43, "width_of_hyperbolic_range_eV": 0.34, "absorption_of_a_small_sphere_in_water_um2_per_um3": {"400 to 700 nm": 19, "700 to 1350 nm": 6.4}, "mean_interband_ε2_from_800_to_2500_nm": 12}, "structure": {"cell": {"a": 4.224, "c": 8.216}, "sites": [["Ba", "1a", 0, 0, 0], ["Nb", "2e", 0, 0.5, 0.5], ["Nb", "2h", 0.5, 0.5, 0.2695], ["O", "1b", 0, 0, 0.5], ["O", "4i", 0, 0.5, 0.2414], ["F", "1c", 0.5, 0.5, 0]], "relaxed_in": "r²SCAN", "starting_structure": "a calculated one, made by putting other elements into a structure from the Materials Project or the Crystallography Open Database and relaxing it with the learned potential PET-OMat"}, "ground_state": {"method": "r²SCAN", "program": "dft", "energy_above_hull_meV_per_atom": 45, "magnetic_order": "none"}, "notes_on_the_results": {"notes": ["The free electrons' plasma energy is 3.02 eV (3.7 across c and 0.4 along c). The plasmon is given for light polarised across c, where the crystal conducts best. That polarisation's ε₁ first rises through zero at 0.69 eV, but with an ε₂ of 6.1 that is too damped to count as a plasmon. The lowest zero that is sharp, or has little loss, is the plasmon at 2.50 eV. By axis, the lowest plasmons are: 2.50 eV (a zero at 0.69 eV is too damped) across c and 5.11 eV along c.", "Up to 8 eV, the mean ε₂ of the transitions between bands has 5 peaks, of which the lowest in energy and the most prominent are 22 at 1.2 eV, 13 at 2.2 eV, 7.4 at 3.9 eV and 6.3 at 5.4 eV. For light polarised across c, the ε₂ of the transitions between bands first reaches 1 at 0.65 eV. It is over 1 at the plasmon, so no clear window, in which it would stay under 1, opens there.", "Between 0.5 and 5 eV, a small sphere of it in water absorbs with its most prominent peak at 2.43 eV, where its cross-section for each volume is 34 μm² per μm³ and ε is −2.1 + 5.0i for the polarisation that absorbs most. The sphere's plasmon needs ε₁ near −3.5 and a small ε₂.", "From 0.3 eV, the lowest energy that is looked at, to 0.64 eV the crystal is hyperbolic: ε₁ is negative for one polarisation and positive for another, and in both larger in size than ε₂. The loss matters least at 0.44 eV, where ε is −45 + 15i across c and 15 + 1.3i along c. Its upper end is set by the negative ε₁, and just beyond it ε is −4.8 + 5.8i across c."]}, "run_times": {"this_property": ["r²SCAN single point with independent-particle optics (11 atoms, 400 k-points, 100-point k-mesh for the optics, 123 bands, k·p interpolation between the k-points): 50 s on 4 vCPUs (AMD EPYC)."]}}